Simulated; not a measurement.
{"formula": "Mg2SiO4", "space_group": "Cmc2_1", "property": "Raman spectrum", "method": {"name": "harmonic modes at Γ, from force constants, Born charges and Raman tensors by perturbation theory in r²SCAN, with Placzek's formula for a powder's areas at 532 nm and 300 K, off resonance", "program": "The DFT code, with our own scripts for the modes, their symmetries and their areas", "known_error": "In our tests on 40 insulators, half of 110 measured Raman lines were met within 1.4%, and nine in ten within 7%; the line of largest area was the one that is measured strongest in 8 of 10 crystals (whose spectra we took from memory), and no efficiency was set against a measured one."}, "notes": ["Strongest means of largest area. Widths aren't calculated, and a narrow line may stand taller.", "Only a few kinds of bond are examined in naming a mode's motion, so it may also stretch others.", "Stability away from Γ wasn't calculated.", "The remaining notes are on the crystal's structure and ground state.", "The gap in r²SCAN is typically 20 to 30% too narrow, by our tests."], "structure": {"cell": {"a": 2.765, "b": 9.376, "c": 9.366}, "sites": [["Mg", "4a", 0, 0.1091, 0], ["Mg", "4a", 0, 0.3613, 0.169], ["Si", "4a", 0, 0.373, 0.8143], ["O", "4a", 0, 0.0061, 0.253], ["O", "4a", 0, 0.2477, 0.361], ["O", "4a", 0, 0.2946, 0.642], ["O", "4a", 0, 0.4548, 0.9776]], "relaxed_in": "r²SCAN", "starting_structure": "a calculated one from the Materials Project"}, "values": {"lines_allowed_by_symmetry": 39, "strongest_line_cm-1": 728, "strongest_line_percent_of_area": 24, "strongest_line_efficiency_1e-9_per_cm_per_sr": 6.5, "total_efficiency_1e-9_per_cm_per_sr": 27, "lines": [{"frequency_cm-1": 104, "symmetry": "A2", "area_percent_of_strongest": 33, "kinetic_energy_and_motion": "O 46%, Si 30%, Mg 24%"}, {"frequency_cm-1": 141, "symmetry": "A1", "area_percent_of_strongest": 9, "kinetic_energy_and_motion": "O 52%, Mg 39%"}, {"frequency_cm-1": 207, "symmetry": "A2", "area_percent_of_strongest": 5, "kinetic_energy_and_motion": "Mg 77%, O 19%"}, {"frequency_cm-1": 214, "symmetry": "A1", "area_percent_of_strongest": 23, "kinetic_energy_and_motion": "Mg 77%, O 22%"}, {"frequency_cm-1": 237, "symmetry": "A1", "area_percent_of_strongest": 16, "kinetic_energy_and_motion": "O 54%, Mg 25%, Si 21%"}, {"frequency_cm-1": 243, "symmetry": "B1", "area_percent_of_strongest": 4, "kinetic_energy_and_motion": "Mg 50%, Si 38%"}, {"frequency_cm-1": 247, "symmetry": "B1", "area_percent_of_strongest": 13, "kinetic_energy_and_motion": "Mg 68%, Si 22%"}, {"frequency_cm-1": 248, "symmetry": "B2", "area_percent_of_strongest": 6, "kinetic_energy_and_motion": "Mg 67%, O 31%"}, {"frequency_cm-1": 253, "symmetry": "A2", "area_percent_of_strongest": "<1", "kinetic_energy_and_motion": "Mg 50%, Si 41%"}, {"frequency_cm-1": 280, "symmetry": "B2", "area_percent_of_strongest": 7, "kinetic_energy_and_motion": "O 42%, Mg 29%, Si 29%"}, {"frequency_cm-1": 317, "symmetry": "B2", "area_percent_of_strongest": "<1", "kinetic_energy_and_motion": "Mg 57%, O 40%"}, {"frequency_cm-1": 356, "symmetry": "A2", "area_percent_of_strongest": 24, "kinetic_energy_and_motion": "O 60%, Si 25%, Mg 15%; stretches Si–O"}, {"frequency_cm-1": 364, "symmetry": "B1", "area_percent_of_strongest": 5, "kinetic_energy_and_motion": "O 65%, Si 20%; stretches Si–O"}, {"frequency_cm-1": 370, "symmetry": "B2", "area_percent_of_strongest": 3, "kinetic_energy_and_motion": "Mg 58%, O 32%"}, {"frequency_cm-1": 386, "symmetry": "B1", "area_percent_of_strongest": 3, "kinetic_energy_and_motion": "O 85%; stretches Si–O"}, {"frequency_cm-1": 390, "symmetry": "A2", "area_percent_of_strongest": 11, "kinetic_energy_and_motion": "O 87%; stretches Si–O"}, {"frequency_cm-1": 392, "symmetry": "A1", "area_percent_of_strongest": 6, "kinetic_energy_and_motion": "O 58%, Mg 42%"}, {"frequency_cm-1": 406, "symmetry": "A1", "area_percent_of_strongest": 7, "kinetic_energy_and_motion": "Mg 82%"}, {"frequency_cm-1": 413, "symmetry": "B2", "area_percent_of_strongest": 1, "kinetic_energy_and_motion": "O 66%, Mg 31%"}, {"frequency_cm-1": 424, "symmetry": "A1", "area_percent_of_strongest": 10, "kinetic_energy_and_motion": "Mg 61%, O 36%"}, {"frequency_cm-1": 453, "symmetry": "B2", "area_percent_of_strongest": "<1", "kinetic_energy_and_motion": "Mg 82%, O 16%"}, {"frequency_cm-1": 472, "symmetry": "B1", "area_percent_of_strongest": 7, "kinetic_energy_and_motion": "O 89%"}, {"frequency_cm-1": 483, "symmetry": "A2", "area_percent_of_strongest": 2, "kinetic_energy_and_motion": "O 82%, Mg 18%"}, {"frequency_cm-1": 521, "symmetry": "A1", "area_percent_of_strongest": 26, "kinetic_energy_and_motion": "O 93%"}, {"frequency_cm-1": 524, "symmetry": "A2", "area_percent_of_strongest": 3, "kinetic_energy_and_motion": "O 96%"}, {"frequency_cm-1": 530, "symmetry": "B1", "area_percent_of_strongest": "<1", "kinetic_energy_and_motion": "O 92%"}, {"frequency_cm-1": 547, "symmetry": "B2", "area_percent_of_strongest": "<1", "kinetic_energy_and_motion": "O 87%"}, {"frequency_cm-1": 585, "symmetry": "A1", "area_percent_of_strongest": 1, "kinetic_energy_and_motion": "O 93%"}, {"frequency_cm-1": 591, "symmetry": "B2", "area_percent_of_strongest": 6, "kinetic_energy_and_motion": "O 96%"}, {"frequency_cm-1": 623, "symmetry": "A1", "area_percent_of_strongest": 4, "kinetic_energy_and_motion": "O 81%"}, {"frequency_cm-1": 630, "symmetry": "B2", "area_percent_of_strongest": 3, "kinetic_energy_and_motion": "Si 52%, O 42%"}, {"frequency_cm-1": 647, "symmetry": "A1", "area_percent_of_strongest": 6, "kinetic_energy_and_motion": "Si 60%, O 35%; stretches Si–O"}, {"frequency_cm-1": 653, "symmetry": "B2", "area_percent_of_strongest": 2, "kinetic_energy_and_motion": "O 86%"}, {"frequency_cm-1": 664, "symmetry": "A1", "area_percent_of_strongest": 5, "kinetic_energy_and_motion": "O 65%, Si 24%"}, {"frequency_cm-1": 670, "symmetry": "B2", "area_percent_of_strongest": 5, "kinetic_energy_and_motion": "O 83%"}, {"frequency_cm-1": 728, "symmetry": "A1", "area_percent_of_strongest": 100, "kinetic_energy_and_motion": "O 78%, Si 18%; stretches Si–O"}, {"frequency_cm-1": 782, "symmetry": "B2", "area_percent_of_strongest": 35, "kinetic_energy_and_motion": "O 81%; stretches Si–O"}, {"frequency_cm-1": 786, "symmetry": "A1", "area_percent_of_strongest": 19, "kinetic_energy_and_motion": "O 75%, Si 25%; stretches Si–O"}, {"frequency_cm-1": 899, "symmetry": "B2", "area_percent_of_strongest": 2, "kinetic_energy_and_motion": "O 53%, Si 45%; stretches Si–O"}], "optical_modes_by_where_symmetry_allows_them": {"Raman": "7A2", "Raman and infrared": "13A1 + 6B1 + 13B2"}, "mean_electronic_permittivity": 3.08}, "ground_state": {"method": "r²SCAN", "program": "dft", "energy_above_hull_meV_per_atom": 208, "magnetic_order": "none"}, "notes_on_the_results": {"notes": ["In the vibration at 728 cm⁻¹, with the largest move of an atom taken as 0.1 Å, the first-order changes of length include −0.02 to +0.13 Å for Si–O (1.71 to 1.88 Å long, and changing most at 1.77) and −0.06 to +0.03 Å for Mg–O (2.00 to 2.33 Å long, and changing most at 2.33).", "For the three strongest lines, the sites with at least 15% of the kinetic energy are: O3 (38%), O2 (28%) and Si (18%) in the A1 line at 728 cm⁻¹; O3 (34%) and O4 (30%) in the B2 line at 782 cm⁻¹; Si (30%), Mg2 (24%) and O2 (20%) in the A2 line at 104 cm⁻¹. An element's sites are numbered in the structure's order.", "Polar modes are given at their transverse frequencies, with only the Raman area that is scattered within about 15 cm⁻¹ of those. Their longitudinal and oblique waves scatter at other frequencies, up to 931 cm⁻¹, and are left out of the lines, the total and the shares.", "The remaining notes are on the crystal's structure and ground state.", "The crystal lies 208 meV per atom above another structure of this formula, a measured one (COD 9014297) in space group Pnma."]}, "run_times": {"this_property": ["r²SCAN DFPT Γ-point phonons, permittivity and Born charges with their ground state (14 atoms, 80 k-points, further k-points of its own for the field's response): 29 s on 16 vCPUs (AMD EPYC).", "r²SCAN DFPT Raman tensors and χ⁽²⁾ with their ground state (14 atoms, 24 k-points, 162-point k-mesh for the density and further k-points of its own for the field's response): 42 s on 16 vCPUs (AMD EPYC).", "Together these used 19 vCPU-minutes."]}}